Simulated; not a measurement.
{"formula": "Ba3Cu2RuO9", "space_group": "C2/m", "property": "altermagnetism and spin splitting", "method": {"name": "r²SCAN+U (U = 3 eV on Cu)", "program": "dft", "known_error": "Its classing of a given order agreed with a second analysis for all 137 antiferromagnets in our tests, so it is as sure as the calculated order and structure."}, "notes": ["These values belong to the calculated collinear order, which may well not be the real one, and another order would have others.", "In the calculated order, spins are opposed in all of the Cu–Cu pairs at 3.84 Å and in none of the Cu–Ru pairs at 3.99 Å. The real crystal's pattern can be another.", "The remaining notes are on the crystal's structure and ground state.", "r²SCAN+U can choose the wrong magnetic order, or give one to a crystal that really has none."], "caution": "The crystal's structure or ground state is in some doubt; see the notes after the results.", "values": {"is_altermagnet": false, "largest_spin_moment_within_a_sphere_μB": 0.68}, "structure": {"cell": {"a": 10.067, "b": 5.548, "c": 7.041, "beta": 93.85}, "sites": [["Ba", "2a", 0, 0, 0], ["Ba", "4i", 0.3314, 0, 0.679], ["Cu", "4i", 0.3366, 0, 0.1502], ["Ru", "2c", 0, 0, 0.5], ["O", "2b", 0, 0.5, 0], ["O", "4e", 0.25, 0.25, 0], ["O", "4i", 0.1491, 0, 0.3542], ["O", "8j", 0.0819, 0.2431, 0.6587]], "relaxed_in": "r²SCAN+U (U = 3 eV on Cu)", "starting_structure": "a calculated one from the Alexandria database"}, "ground_state": {"method": "r²SCAN+U", "program": "dft", "energy_above_hull_meV_per_atom": 77, "magnetic_order": "antiferromagnetic"}, "notes_on_the_results": {"notes": ["It isn't an altermagnet, since a translation takes one spin's atoms to the other's, which makes the two spins' bands the same at every k-point. None of the orders that were searched is one.", "The remaining notes are on the crystal's structure and ground state.", "The crystal's relaxation began in space group P-3m1 with 15 atoms in the primitive cell, and didn't keep that symmetry.", "Against the structure on which the magnetic orders were first compared, the lowest one's relaxation strains the crystal by up to 5.1% and shifts atoms by up to 0.12 Å.", "The crystal comes out as a metal with its U, which suits insulators: a U favours moments, and an order of charges or orbitals that would open a gap can be missed.", "The ground state leaves out spin–orbit coupling, which is strong on Ru, and can change or remove the moments, and with them the order and any gap."]}}